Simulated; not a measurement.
{"formula": "Y2Rh5SnB2", "space_group": "P4/mbm", "property": "Bader charges", "method": {"name": "r²SCAN, with Bader's analysis of the density", "program": "our DFT code", "known_error": "In our tests on over 100 crystals, our DFT code's and VASP's mean charges of an element differed by 0.01 e in the median, and by about 0.3 e at most, in perchlorates, where our DFT code's match a calculation with all the electrons."}, "notes": ["Sites are numbered by element in the order of the structure's list, and are given only where an element's atoms differ by 0.05 e or more.", "A Bader charge is not an oxidation state: in a salt it's usually smaller, and in an alloy it also counts how the atoms share the space.", "Our own script averages the atoms' charges, and gives any maximum of the density on a bond between two like atoms of a non-metal or metalloid to those atoms.", "Electrons between the atoms, as in an electride, count as an atom's unless the density has a maximum there.", "The values leave out spin–orbit coupling."], "values": {"mean_charges_e": {"Y": 1.72, "Rh": -0.68, "Sn": 0.35, "B": -0.21}, "charges_of_unlike_sites_e": {"Rh1": -0.53, "Rh2": -0.71}, "mean_basin_volumes_Å3": {"Y": 13.2, "Rh": 17.4, "Sn": 17.8, "B": 8.3}}, "structure": {"cell": {"a": 9.511, "c": 3.267}, "sites": [["Y", "4g", 0.1757, 0.6757, 0], ["Rh", "2c", 0, 0.5, 0.5], ["Rh", "8j", 0.0707, 0.2252, 0.5], ["Sn", "2a", 0, 0, 0], ["B", "4g", 0.3797, 0.8797, 0]], "relaxed_in": "r²SCAN", "starting_structure": "a calculated one from the Alexandria database"}, "ground_state": {"method": "r²SCAN", "program": "our DFT code", "energy_above_hull_meV_per_atom": 0, "magnetic_order": "none"}, "run_times": {"this_property": ["Our DFT code, r²SCAN single point with Bader charges (20 atoms, 288 k-points): 17 s on 16 vCPUs (AMD EPYC)."]}}